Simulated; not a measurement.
{"formula": "WSeS", "space_group": "P-3m1", "property": "band gap under pressure", "method": {"name": "r²SCAN+rVV10, from cells of slightly less and more volume with the shape and atoms relaxed, at 0 K", "program": "dft", "known_error": "In our tests of r²SCAN on nine mostly stiff crystals without moments, the gap's dE/d ln V was on average 1.0 eV from the measured one and its dE/dP 7 meV per GPa, though a soft crystal's error per GPa can be many times that."}, "notes": ["Its molecules, chains or layers are only weakly bound to one another, so the modulus, and any slope per GPa, is rough.", "The slopes leave out spin–orbit coupling, which can change them.", "The remaining notes are on the crystal's structure and ground state.", "With spin–orbit coupling a gap in r²SCAN+rVV10 is usually too narrow, so it needn't be nearer the real one than the gap without."], "caution": "Some of these results are doubtful; see the notes after them.", "values": {"gap_slope_with_pressure_meV_per_GPa": -24.2, "gap_slope_with_log_volume_eV": 0.99, "least_direct_gap_slope_with_log_volume_eV": -1.34, "hydrostatic_bulk_modulus_GPa": 40.7}, "structure": {"cell": {"a": 3.232, "c": 25.659}, "sites": [["W", "2d", "1/3", "2/3", 0.1207], ["W", "2d", "1/3", "2/3", 0.6293], ["Se", "2d", "1/3", "2/3", 0.3048], ["Se", "2d", "1/3", "2/3", 0.4365], ["S", "2d", "1/3", "2/3", 0.8191], ["S", "2d", "1/3", "2/3", 0.9393]], "relaxed_in": "r²SCAN+rVV10", "starting_structure": "a calculated one from the Alexandria database"}, "ground_state": {"method": "r²SCAN+rVV10", "program": "dft", "energy_above_hull_meV_per_atom": 13, "band_gap_eV": 0.85, "band_gap_with_spin_orbit_eV": 0.74, "magnetic_order": "none"}, "notes_on_the_results": {"notes": ["With 2% less and more volume (steps of 0.02 in ln V), and the shape and atoms relaxed, the pressure changes by +0.93 and −0.70 GPa, which is a bulk modulus of 40.7 GPa. Each 1% of volume changes a by 0.11% and c by 0.78%.", "The r²SCAN+rVV10 gap changes by −23 meV when squeezed and by +16 meV when stretched, so dE/d ln V is 0.99 eV and dE/dP is −24.2 meV per GPa.", "The least direct gap changes by +26 meV when squeezed and by −27 meV when stretched, so its dE/d ln V is −1.34 eV and its dE/dP is 32.8 meV per GPa.", "A slope of under 1 eV in the volume is within the method's error, so even its sign is unsure.", "The remaining notes are on the crystal's structure and ground state.", "At its size, the gap in r²SCAN+rVV10 is typically 20 to 40% too narrow, by our tests, and can be under half the real one."]}, "run_times": {"this_property": ["r²SCAN+rVV10 relaxation in a fixed cell, 5 runs (12 atoms, 225 k-points): from 7 s (2 steps) to 11 s (3 steps) on 16 vCPUs (AMD EPYC), summing to 43 s.", "r²SCAN+rVV10 single point with band energies, 3 runs (12 atoms, 144 k-points, bands at 27 k-points): 11 s each on 4 vCPUs (AMD EPYC), summing to 33 s.", "Together these used 14 vCPU-minutes."]}}